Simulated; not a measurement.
{"formula": "ScZr3Al2", "space_group": "Pnma", "property": "electric field gradients and quadrupole couplings", "method": {"name": "r²SCAN", "program": "dft", "known_error": "In our tests on 74 crystals, 83 quadrupole couplings of various elements lay typically 10% from the measured ones, and within 25% four times in five, though small ones can be far off."}, "notes": ["The gradients are for atoms at rest. Vzz is the tensor's principal value of largest size. A coupling is the size of eQVzz/h, for the isotope's tabulated quadrupole moment Q (Stone, IAEA, INDC(NDS)-0833, 2021). A site's number counts its element's sites in the structure's order."], "caution": "Some of these results are doubtful; see the notes after them.", "values": {"sites": {"Sc": {"Vzz_1e21_V_per_m2": -1.5, "asymmetry": 0.82, "isotope": "45Sc", "quadrupole_coupling_size_MHz": 7.96, "highest_NQR_line_MHz": 1.58}, "Zr1": {"Vzz_1e21_V_per_m2": 2.37, "asymmetry": 0.99, "isotope": "91Zr", "quadrupole_coupling_size_MHz": 10.1, "highest_NQR_line_MHz": 2.68}, "Zr2": {"Vzz_1e21_V_per_m2": 4.1, "asymmetry": 0.63, "isotope": "91Zr", "quadrupole_coupling_size_MHz": 17.4, "highest_NQR_line_MHz": 4.91}, "Zr3": {"Vzz_1e21_V_per_m2": -2.96, "asymmetry": 0.96, "isotope": "91Zr", "quadrupole_coupling_size_MHz": 12.6, "highest_NQR_line_MHz": 3.36}, "Al1": {"Vzz_1e21_V_per_m2": -1.87, "asymmetry": 0.46, "Vzz_axis": "at 46° to its shortest bond (to Zr)", "isotope": "27Al", "quadrupole_coupling_size_MHz": 6.62, "highest_NQR_line_MHz": 1.91}, "Al2": {"Vzz_1e21_V_per_m2": 1.49, "asymmetry": 0.73, "Vzz_axis": "along b (towards a neighbouring Al)", "isotope": "27Al", "quadrupole_coupling_size_MHz": 5.27, "highest_NQR_line_MHz": 1.46}}}, "structure": {"cell": {"a": 10.393, "b": 3.188, "c": 15.132}, "sites": [["Sc", "4c", 0.0453, 0.25, 0.0927], ["Zr", "4c", 0.0239, 0.25, 0.4131], ["Zr", "4c", 0.2202, 0.25, 0.9222], ["Zr", "4c", 0.337, 0.25, 0.2484], ["Al", "4c", 0.2112, 0.25, 0.5796], ["Al", "4c", 0.4027, 0.25, 0.7565]], "relaxed_in": "r²SCAN", "starting_structure": "a calculated one from the Alexandria database"}, "ground_state": {"method": "r²SCAN", "program": "dft", "energy_above_hull_meV_per_atom": 85, "magnetic_order": "none", "kind_of_order_is_decided_in_this_method": false}, "notes_on_the_results": {"notes": ["By Löwdin's projections, Al1's p orbital along the axis of Vzz holds 0.93 electrons, and the two across it 0.79 each on average; Al2's p orbital along the axis of Vzz holds 0.75 electrons, and the two across it 0.87 each on average. These counts move charge from anions to cations, so they compare only between sites with like neighbours, and to about 0.03 electron. In our tests an imbalance of under 0.2 electron followed the gradient poorly.", "At Sc, Zr1, Zr2 and Zr3, a coarser mesh of k-points may change the gradient by up to a quarter, or by 0.04 × 10²¹ V/m² where it is small.", "Where the asymmetry is near 1, Vzz's sign and axis say little."]}, "run_times": {"this_property": ["r²SCAN single point with electric field gradients, 2 runs (24 atoms): 11 s (192 k-points) and 46 s (360 k-points) on 16 vCPUs.", "r²SCAN single point (24 atoms, 192 k-points): 35 s on 16 vCPUs (Intel Xeon).", "Together these used 25 vCPU-minutes."]}}